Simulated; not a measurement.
{"formula": "Ba2TiS4", "space_group": "Pnma", "property": "surface energy and band edges", "of": {"face": "(1 0 0)", "termination": "Ba, with 2 S at 0.31 Å, S at 0.54 Å, Ti at 1.26 Å and BaS at 3.14 Å beneath it as cut"}, "method": {"name": "r²SCAN+rVV10 on a slab, with HSE06 for the band edges that are marked so", "program": "dft", "known_error": "In our tests on ten faces, ionisation energies were on average 0.4 eV off in HSE06 and 0.8 in r²SCAN, and up to 1.1 and 1.7 too low (MgO), and seven faces' affinities 0.3 and 0.4 eV off on average, and up to 0.9 and 1.2; the surface energy is untested."}, "notes": ["The band edges are the crystal's own, and leave out the face's states in the gap.", "The cut isn't flat, but goes round some atoms.", "The cut breaks 21.4 Ba–S (3.19 to 3.71 Å) bonds per nm², for the two new faces together.", "The slab is bare and stoichiometric. A learned potential (PET-OMat) chose its cut and starting positions, from which r²SCAN+rVV10 relaxed it, with its middle held. A reconstruction may have been missed.", "The remaining notes are on the crystal's structure and ground state.", "The gap in r²SCAN+rVV10 is typically 20 to 30% too narrow, by our tests."], "caution": "The crystal's structure or ground state is in some doubt; see the notes after the results.", "structure": {"cell": {"a": 9.083, "b": 6.815, "c": 12.329}, "sites": [["Ba", "4c", 0.0246, 0.25, 0.1734], ["Ba", "4c", 0.367, 0.25, 0.9168], ["Ti", "4c", 0.2721, 0.25, 0.5737], ["S", "4c", 0.0187, 0.25, 0.9067], ["S", "4c", 0.1927, 0.25, 0.4009], ["S", "8d", 0.1672, 0.5096, 0.6503]], "relaxed_in": "r²SCAN+rVV10", "starting_structure": "a measured one from the Crystallography Open Database", "slab": {"atoms": 84, "thickness_A": 27.2, "surface_cell": {"a": 6.82, "b": 12.33, "gamma": 90.0}}}, "values": {"surface_energy_J_per_m2": 0.71, "ionisation_energy_eV": 5.45, "electron_affinity_eV": 3.05, "ionisation_energy_hse06_eV": 5.76, "electron_affinity_hse06_eV": 2.8, "gap_at_face_eV": 2.02, "filled_surface_states_above_valence_top_eV": 0.38, "tensile_surface_stress_averaged_over_directions_N_per_m": 0.3, "outer_atoms_move_out_from_slab_middle_A": {"Ba": -0.22}}, "ground_state": {"method": "r²SCAN+rVV10", "program": "dft", "energy_above_hull_meV_per_atom": 0, "magnetic_order": "none"}, "notes_on_the_results": {"notes": ["Another cut of this face gives 0.67 J/m².", "The remaining notes are on the crystal's structure and ground state.", "Learned potentials relaxed some other structures of this formula and put them higher, and DFT didn't calculate them, so one may still be lower."]}, "run_times": {"this_property": ["The learned potential PET-OMat, first guess at the structure, which DFT may not use (28 atoms): 11 s on 4 vCPUs (AMD EPYC).", "The learned potential PET-OMat, screening and relaxations of candidate slabs, 4 runs: from 89 s (at most 128 atoms, 1 face) to 8.0 min (at most 128 atoms, 13 faces) on 16 vCPUs (AMD EPYC), summing to 16 min.", "r²SCAN+rVV10 relaxation in a fixed cell, 8 runs (cell with vacuum): from 23 s (28 atoms, 6 k-points, 4 steps) to 2.6 min (84 atoms, 6 k-points, 5 steps) on 16 vCPUs (AMD EPYC), summing to 9.3 min.", "r²SCAN+rVV10 single point, 5 runs (28 atoms): from 20 s (18 k-points) to 43 s (9 k-points, cell with vacuum) on 4 vCPUs (AMD EPYC), summing to 2.2 min.", "r²SCAN+rVV10 single point, 10 runs (cell with vacuum): from 16 s (56 atoms, 2 k-points) to 50 s (84 atoms, 6 k-points) on 16 vCPUs (AMD EPYC), summing to 5.3 min.", "r²SCAN+rVV10 single point with band energies, 4 runs (cell with vacuum): from 85 s (56 atoms, 9 k-points, bands at 14 k-points) to 3.0 min (84 atoms, 6 k-points, bands at 14 k-points) on 16 vCPUs (AMD EPYC), summing to 8.0 min.", "r²SCAN+rVV10 single point with band energies, 2 runs (28 atoms, bands at 1 k-point): 19 s (12 k-points) and 22 s (18 k-points) on 4 vCPUs (AMD EPYC).", "HSE06 single point with band energies (28 atoms, 18 k-points, bands at 1 k-point): 36 s on 32 vCPUs (AMD EPYC).", "HSE06 single point, 4 runs (cell with vacuum): from 4.9 min (28 atoms, 4 k-points) to 13 min (56 atoms, 2 k-points) on 16 vCPUs (AMD EPYC), summing to 40 min.", "Together these used 21 vCPU-hours.", "These runs were for 4 cuts of its faces together."]}}